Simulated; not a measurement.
{"formula": "La6SbP2S3", "space_group": "C2/m", "property": "Bader charges", "method": {"name": "r²SCAN+rVV10, with Bader's analysis of the density", "program": "our DFT code", "known_error": "In our tests on over 100 crystals, our DFT code's and VASP's mean charges of an element differed by 0.01 e in the median, and by about 0.3 e at most, in perchlorates, where our DFT code's match a calculation with all the electrons."}, "notes": ["A Bader charge is not an oxidation state: in a salt it's usually smaller, and in an alloy it also counts how the atoms share the space.", "Our own script averages the atoms' charges, and gives any maximum of the density on a bond between two like atoms of a non-metal or metalloid to those atoms.", "Electrons between the atoms, as in an electride, count as an atom's unless the density has a maximum there.", "The values leave out spin–orbit coupling."], "values": {"mean_charges_e": {"La": 1.63, "Sb": -1.61, "P": -1.84, "S": -1.49}, "mean_basin_volumes_Å3": {"La": 22.9, "Sb": 39.5, "P": 32.5, "S": 29.8}}, "structure": {"cell": {"a": 18.583, "b": 4.276, "c": 8.554, "beta": 102.68}, "sites": [["La", "4i", 0.1686, 0, 0.58], ["La", "4i", 0.1725, 0, 0.0929], ["La", "4i", 0.4975, 0, 0.7333], ["Sb", "2a", 0, 0, 0], ["P", "4i", 0.3321, 0, 0.6649], ["S", "2c", 0, 0, 0.5], ["S", "4i", 0.335, 0, 0.1674]], "relaxed_in": "r²SCAN+rVV10", "starting_structure": "a calculated one from the Alexandria database"}, "ground_state": {"method": "r²SCAN+rVV10", "program": "our DFT code", "energy_above_hull_meV_per_atom": 37, "magnetic_order": "none"}, "run_times": {"this_property": ["Our DFT code, r²SCAN+rVV10 single point with Bader charges (12 atoms, 288 k-points): 25 s on 16 vCPUs (AMD EPYC)."]}}